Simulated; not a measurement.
{"capacitor": "A film of wurtzite GaN (0001), 8 cation planes thick, at the polar bulk's lattice, between Mo(110) electrodes", "model": "It's a periodic stack at 0 K, which starts as one domain with abrupt, coherent interfaces, though the search may move their outermost anions. One slab of the electrode joins the film's top to the next image's bottom, which shorts the capacitor. The cell's area is 43.8 Å², each plane has 5 of the film's cations, and the electrodes are strained onto it. Unless a change is named, the film starts stoichiometric, in whole bilayers. Polarisation is counted from the flat, layered form's, so it points to the metal-polar face.", "method": "Plane-wave PAW DFT in VASP 6.6.1 at 520 eV, with 4 irreducible k-points, Gaussian smearing of 0.15 eV and no spin. For each face the learned potential PET-MAD proposed structures, from a basin-hopping search of the registry and the outermost atoms' places, at one orientation of the electrode. Where it found several low ones, they were ranked by three DFT steps each, in a film of 6 cation planes whose middle was held as in the bulk. The whole stack's atoms and its third cell vector were then relaxed in r²SCAN+rVV10, with PET-MAD proposing the steps. Every other method is a single point on that structure. A barrier is the distance from the Fermi level to the film's band edge, extrapolated to its outermost cations along the straight line of the electrostatic potential at its middle's atoms, whose slope is the field. In a polar (001) fluorite that line is fitted with a tail from each face, which falls to 31% a plane, so its field is the one that the middle would have without the faces' distortions. r²SCAN+rVV10's edges are those of a crystal that repeats the film's middle, on a Γ-centred mesh and without spin–orbit coupling. Each other method's edges are those, moved by its difference from r²SCAN+rVV10 in the bulk. r²SCAN+rVV10, PBEsol, LDA and RPBE, whose gaps are too small, are each self-consistent in the whole stack. The values with HSE06's edges keep r²SCAN+rVV10's potential and Fermi level in the stack. The polarisation is the Berry phase of the crystal that repeats the middle, and the displacement field adds the electrons' response to the film's field, by PBEsol's optical permittivity. A layer's offset is null where it lacks a fifth or more of the bulk's anions. A contact is a pair within 1.2 times the sum of its covalent radii, and isn't a bond where anions lie between two metals.", "known_errors": "These ideal interfaces miss our marks against measured ones, which are rough, oxidised and full of defects. Our 52 barriers with HSE06's edges are a mean of 0.6 eV (28%) off, counting three that we couldn't calculate as wholly wrong, and their changes between electrodes 0.47 eV (94%), with 71% of signs right. In GaN the Fermi level always came out too near the valence band, by up to 1.2 eV. In our own tests, HSE06 in the whole stack differed from its edges alone by a mean of 0.15 eV, and by up to 0.7 (25%). An electrode twice as thick moved two stacks' barriers by up to 0.07 eV (3%), and Quantum ESPRESSO matched VASP's PBEsol barriers to a mean of 0.01 eV (under 1%). The barriers' changes on switching also miss our mark. Eight are a mean of 0.7 eV (130%) from measured ones, which is worse than guessing no change. SrRuO₃'s screening length on BaTiO₃ is 2.1 and 3.4 times two measured ones. An electrode twice as thick moved two stacks' changes by 0.05 eV (14 and 10%). Faces of nearly the same energy can have very different barriers, and the search can miss a lower one. Between HfO₂, Hf₀.₅Zr₀.₅O₂ and ZrO₂ on one electrode, beyond the usual shift between those films, 30% of the barriers differed by over 0.25 eV (14% of their mean), and the worst by 2.5 eV, which can reverse the change on switching. So such a difference may come from the face that was found, and not from the film or electrode.", "numerical_checks": "The relaxation took 14 DFT points, and left a largest force of 0.022 eV/Å. A single point with spin ended with no moment over 0.05 µB. A finer k-mesh moves PBEsol's barriers by up to 0.042 eV (2.2% of its gap), and the voltage across the film from 1.058 to 1.019 V (by 4%).", "doubts": ["Some of these results are doubtful; see the notes after them."], "the_film's_bulk": {"lattice": "stress-free", "atoms_in_its_cell": 4, "that_cell's_r²SCAN+rVV10_edges_A": [3.181, 3.181, 5.181], "angles_deg": [90.0, 90.0, 120.0], "gaps_eV": {"r²SCAN+rVV10": 2.32, "PBEsol": 1.91, "LDA": 1.96, "RPBE": 2.01, "TASK": 3.0, "HSE06": 3.25}, "the_polar_phase's_r²SCAN+rVV10_polarisation_across_the_film_uC_per_cm2": 133.9, "its_PBEsol_optical_permittivity": 5.9}, "the_electrodes": {"crystal": "bcc Mo", "face": "Mo(110)", "r²SCAN+rVV10_bulk_a_b_c_A": [3.14, 3.14, 3.14], "principal_strains_to_fit_the_film_percent": [3.4, 1.3], "atomic_planes": 5, "atoms_in_its_first_plane": {"Mo": 6}}, "on_switching": {"about": "The downward state is the upward one inverted. Each polarity has its own lowest interfaces, so these include any change in their bonding or registry, which a real electrode may not follow. The effective screening length is ε₀ times the barrier's change over the displacement field's, and is negative where that bonding outweighs the imperfect screening.", "either_electrode": {"electron_barrier_with_the_polarisation_pointing_away_less_towards_it_eV": {"r²SCAN+rVV10": -1.15, "PBEsol": -1.06, "LDA": -1.06, "RPBE": -1.08, "the_methods_agree_in_sign": "yes", "PBEsol_on_a_finer_k-mesh": -1.02}, "r²SCAN+rVV10_effective_screening_length_A": -0.036}}, "polarised_upwards": {"outcome": "It stays polar, with 102% of the bulk's polarisation across its middle.", "between_the_outermost_cation_planes_A": 18.2, "barriers_at_the_bottom_and_top_eV": {"HSE06's edges on r²SCAN+rVV10's line-up": {"for_electrons": [0.58, 1.74], "for_holes": [2.66, 1.5]}, "r²SCAN+rVV10": {"for_electrons": [0.21, 1.36], "for_holes": [2.09, 0.94]}, "PBEsol": {"for_electrons": [0.04, 1.09], "for_holes": [1.86, 0.8]}, "LDA": {"for_electrons": [0.09, 1.15], "for_holes": [1.86, 0.8]}, "RPBE": {"for_electrons": [0.09, 1.17], "for_holes": [1.91, 0.83]}, "PBEsol_on_a_finer_k-mesh": {"for_electrons": [0.08, 1.1], "for_holes": [1.82, 0.8]}}, "upward_field_in_the_film_MV_per_cm": {"r²SCAN+rVV10": 6.3, "PBEsol": 5.8, "LDA": 5.8, "RPBE": 5.9}, "r²SCAN+rVV10_in_the_middle": {"upward_polarisation_of_its_structure_at_no_field_uC_per_cm2": 136.6, "upward_displacement_field_uC_per_cm2": 139.9, "strain_across_the_film_percent": -0.1}, "r²SCAN+rVV10_cation_planes_from_the_bottom": {"height_A": [0.0, 2.59, 5.18, 7.77, 10.36, 12.95, 15.54, 18.2], "cations'_offset_above_their_layer's_anions_A": [0.69, 0.65, 0.65, 0.65, 0.65, 0.65, 0.65, 0.71], "that_offset_in_the_bulk_A": [0.64, 0.64, 0.64, 0.64, 0.64, 0.64, 0.64, 0.64], "states_at_the_Fermi_level_per_eV_and_cation": [0.025, 0.0021, 0.00029, 6.9e-05, 0.00023, 0.0017, 0.012, 0.048], "cations'_mean_Bader_charge_e": [1.57, 1.62, 1.62, 1.62, 1.62, 1.62, 1.61, 1.12]}, "r²SCAN+rVV10_interfaces": {"bottom": {"outermost_cations_to_the_electrode's_first_plane_A": 2.66, "that_plane's_buckling_A": 0.05, "outermost_non-metals'_heights_beyond_those_cations_A": {"N": [0.56, 0.58, 0.71, 0.75, 0.83]}, "contacts_from_the_film_to_the_electrode": [{"pair": "N–Mo", "per_nm2": 20.5, "shortest_and_mean_A": [2.13, 2.37]}, {"pair": "Ga–Mo", "per_nm2": 20.5, "shortest_and_mean_A": [2.76, 3.03]}], "Bader_charge_of_the_electrode's_nearer_half_e_per_nm2": 4.51, "outermost_non-metals'_mean_Bader_charges_e": {"N": -1.57}, "search": "PET-MAD relaxed 192 structures, and DFT tried 4. In J/m² over the chosen one they had 0.00, 0.06, 0.17, 0.19 in r²SCAN+rVV10, roughly, and 0.00, 0.08, 0.16, 0.18 on PET-MAD."}, "top": {"outermost_cations_to_the_electrode's_first_plane_A": 2.47, "that_plane's_buckling_A": 0.16, "outermost_non-metals'_heights_beyond_those_cations_A": {"N": [-0.75, -0.71, -0.71, -0.71, -0.69]}, "contacts_from_the_film_to_the_electrode": [{"pair": "Ga–Mo", "per_nm2": 27.4, "shortest_and_mean_A": [2.67, 2.96]}], "the_film_is_reconstructed_here": "Its outermost cations lie up to 1.8 Å from the bulk's sites.", "Bader_charge_of_the_electrode's_nearer_half_e_per_nm2": 0.41, "outermost_non-metals'_mean_Bader_charges_e": {"N": -1.56}, "search": "PET-MAD relaxed 192 structures, and DFT tried 4. In J/m² over the chosen one they had 0.00, 0.12, 0.19, 0.18 in r²SCAN+rVV10, roughly, and 0.00, 0.03, 0.03, 0.05 on PET-MAD."}}, "r²SCAN+rVV10_structure": {"formula": "N40Ga40Mo30", "cell_A": [[0.0, 5.51, 0.0], [-7.953, 2.755, 0.0], [-2.758, -3.406, 31.911]], "only_these_atoms_are_printed": "those from 0.7 Å inside the outermost cations' planes to 3.7 Å outside", "atoms_x_y_z_A": "Mo -6.98 6.81 -2.68; Mo -1.54 6.01 -2.68; Mo -4.25 5.11 -2.67; Mo -6.79 3.94 -2.66; Mo -4.16 2.22 -2.66; Mo -1.62 3.33 -2.64; N -3.19 3.49 -0.83; N -4.74 6.30 -0.75; N -0.02 3.56 -0.71; N -6.39 3.56 -0.58; N -1.58 0.76 -0.56; Ga -6.37 5.41 -0.03; Ga -3.17 5.35 -0.02; Ga -4.79 2.63 0.00; Ga -1.59 2.58 0.02; Ga -0.01 5.37 0.03; N -1.59 2.64 17.50; Ga -6.31 7.21 18.17; Ga -4.77 4.42 18.19; Ga -0.02 1.69 18.19; Ga -1.55 4.51 18.19; Ga -3.14 1.68 18.24; Mo -4.41 2.56 20.58; Mo -1.58 0.65 20.64; Mo -1.66 3.42 20.66; Mo -6.94 4.38 20.69; Mo -4.31 5.31 20.69; Mo -6.99 7.12 20.75"}}, "notes_on_the_results": {"doubts": ["In this stack, in r²SCAN+rVV10 a band edge at a face is within 0.3 eV of the Fermi level or past it, so carriers may spill into the film and screen it more than they would with the true gap."]}, "run_times": ["r²SCAN+rVV10 relaxation of the film's bulk crystal in VASP (4 atoms): 376 s on 32 vCPUs (AMD EPYC).", "r²SCAN+rVV10, PBEsol, LDA, RPBE, TASK band edges of the film's bulk crystal in VASP (4 atoms): 32 s on 32 vCPUs (AMD EPYC).", "HSE06 band edges of the film's bulk crystal in VASP (4 atoms): 191 s on 32 vCPUs (AMD EPYC).", "r²SCAN+rVV10 Berry phases and PBEsol optical permittivity of the film's bulk crystal in VASP (4 atoms): 230 s on 32 vCPUs (AMD EPYC).", "r²SCAN+rVV10 relaxation of an electrode's bulk crystal in VASP (2 atoms): 164 s on 16 vCPUs (AMD EPYC).", "search for an interface's structure with the learned potential PET-MAD, 2 runs (70 atoms): 256 to 305 s each on 32 vCPUs (AMD EPYC).", "first relaxation of a capacitor with the learned potential PET-MAD, 8 runs (90 to 110 atoms): 10 to 23 s each on 8 vCPUs (AMD EPYC, Intel Xeon).", "r²SCAN+rVV10 relaxation of a capacitor in VASP, with steps from PET-MAD, 10 runs (90 to 110 atoms): 1,585 to 4,014 s each on 32 vCPUs (AMD EPYC).", "r²SCAN+rVV10 single point of a capacitor in VASP, with Bader charges by critic2 (110 atoms): 1,224 s on 32 vCPUs (Intel Xeon).", "PBEsol, LDA, RPBE single points of a capacitor in VASP (110 atoms): 690 s on 32 vCPUs (AMD EPYC).", "PBEsol single point of a capacitor in VASP (110 atoms): 940 s on 32 vCPUs (Intel Xeon).", "r²SCAN+rVV10 single point of a capacitor with spin in VASP (110 atoms): 1,742 s on 32 vCPUs (Intel Xeon).", "single points of a capacitor in VASP, with no result: 1,036 s on 32 vCPUs (Intel Xeon).", "r²SCAN+rVV10 band edges and Berry phase of a crystal that repeats the film's middle in VASP (4 atoms): 34 s on 32 vCPUs (Intel Xeon)."]}